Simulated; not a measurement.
{"formula": "Cu3Al", "space_group": "Pm-3n", "property": "relaxed structure and formation energy", "method": {"name": "r²SCAN", "program": "dft", "known_error": "On alloys and other crystals with few anions or none in our tests, it missed measured formation enthalpies by 0.05 eV per atom and volumes by 1.5% on average. Its competing phases and elements may have used one too. Put on one zero, their energies agreed within 0.13 meV per atom in nine of ten, but about one magnetic run in fifty ended in another state."}, "notes": ["A learned potential took the relaxation's first steps, and DFT finished it. No distortion of lower symmetry was looked for, except any that an order of spins or orbitals brings, so the crystal may be unstable against one.", "The hull is built from a list of measured and predicted phases of these elements, in the same method. Most of those were relaxed by a learned potential and then loosely by DFT, which in a few left the potential's cell as it was.", "In our tests the cohesive energies of 22 transition metals missed by 0.4 eV per atom on average, and a compound carries its elements' errors in proportion.", "The states at the Fermi level are averaged over about 0.1 eV.", "The formation energy is relative to fcc Cu and fcc Al."], "structure": {"cell": {"a": 4.608}, "sites": [["Cu", "6c", 0.25, 0, 0.5], ["Al", "2a", 0, 0, 0]], "relaxed_in": "r²SCAN", "before_relaxation": {"source": "a calculated one from the Alexandria database", "space_group": "Pm-3n", "cell": {"a": 4.664}, "sites": [["Cu", "6c", 0.25, 0, 0.5], ["Al", "2a", 0, 0, 0]]}}, "values": {"formation_energy_eV_per_atom": -0.148, "energy_above_hull_meV_per_atom": 51, "cohesive_energy_eV_per_atom": 3.97, "band_gap_eV": 0.0, "states_at_fermi_level_per_eV_per_atom": 0.29, "unenhanced_sommerfeld_coefficient_mJ_per_K2_per_mol_of_atoms": 0.67, "density_g_per_cm3": 7.39, "volume_Å3_per_atom": 12.23, "magnetic_order": "none", "dimensions_of_bonding": 3, "is_polar": false, "nearest_neighbours_Å": {"Cu–Cu": 2.3, "Cu–Al": 2.58}, "neighbours": {"Cu": "10 Cu (2 at 2.30 and 8 at 2.82 Å) and 4 Al at 2.58 Å", "Al": "12 Cu at 2.58 Å [icosahedron]"}, "shortest_distances_of_other_pairs_Å": {"Al–Al": 3.99}, "lowest_mixture_of_other_formulas": [{"formula": "Cu10Al3", "space_group": "P6_3/m", "share_of_atoms": 0.75, "formation_energy_eV_per_atom": -0.188, "structure_is_by_analogy": true}, {"formula": "Cu9Al4", "space_group": "P-43m", "share_of_atoms": 0.25, "formation_energy_eV_per_atom": -0.23, "structure_is_from": "the Materials Project"}], "energy_above_that_mixture_meV_per_atom": 50}, "measured": ["Measured on Cu3Al (phase not stated): formation enthalpy -16.8 kcal/mol (298 K)."], "notes_on_the_results": {"notes": ["The crystal lies 51 meV per atom above another structure of this formula, one from the Materials Project in space group Pmmn. That structure has a formation energy of −0.199 eV per atom and 12.0 Å³ per atom, and is listed with 8 atoms in its primitive cell. On its own mesh of k-points, that structure's gap is zero in r²SCAN. The Materials Project or the COD lists a sample in that space group.", "No lower state came from starting with parallel spins."]}, "run_times": {"relaxation_and_ground_state": ["The learned potential PET-MAD, first guess at the structure, which DFT may not use (8 atoms): 12 s on 4 vCPUs (Intel Xeon).", "r²SCAN single point, 5 runs (8 atoms): from 5 s (500 k-points, light settings) to 9 s (11×11×11 k-mesh) on 4 vCPUs (AMD EPYC), summing to 39 s.", "r²SCAN relaxation (8 atoms, 500 k-points, 6 steps): 10 s on 4 vCPUs (AMD EPYC).", "r²SCAN single point with band energies (8 atoms, 500 k-points, bands at 91 k-points): 10 s on 4 vCPUs (AMD EPYC).", "Together these used 4.7 vCPU-minutes."]}}